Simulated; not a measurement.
{"formula": "GdPu2H8", "space_group": "Immm", "property": "orbital make-up of the electronic states", "method": {"name": "r²SCAN, with Löwdin's projections of the states", "program": "our DFT code", "known_error": "In our tests on 61 crystals, our DFT code and VASP agreed within 0.05 eV on a centre and 1 point on a share nine times in ten, but another choice of orbitals often changes a share by 10 to 60% of itself, and typically moves a centre by 0.1 eV, or by 0.3 for an early metal's d and 0.7 for a metal's p."}, "notes": ["Our DFT code projects the states on free atoms' orbitals, made orthogonal by Löwdin's method, and our own script averages over energy, so counts and shares are approximate.", "A shell's centre is the mean energy of the middle 80% of its filled states, over all its element's atoms, and its marks are the means around their 10% and 90% points. Its count includes its share of the bonds, so a formally empty shell has one too.", "r²SCAN puts Gd's filled 4f states about 3 eV too high, and its empty ones too low.", "Energies are from the Fermi level, and states are counted down to −12 eV, or −17 for Gd 5d and Pu 6d. A shell may have gaps between its marks, so its centre is a mean and needn't be a level. Weight in a distant band can pull a mark far out, and the centre too.", "In reality the 5f states of Pu are much changed by spin–orbit coupling and by correlation, which are left out, so their figures are only a rough guide.", "Densities of states are of both spins, and are converged to about 5%, except beside narrow peaks and in dips. Those at the Fermi level are averaged over about 0.1 eV, so beside a steep edge they take in its tail.", "The rest of the states lies in shells that aren't named, such as most elements' outer s, or in no orbital, as between the atoms. Most metals' empty p shells aren't projected on, so their neighbours' counts and shares take in part of that weight.", "The d shells of Gd and Pu are wide enough to take in part of the neighbours' states, so their weight in the filled states and at the Fermi level can be too high.", "These states are calculated without spin–orbit coupling, which would split Gd 4f.", "The remaining notes are on the crystal's structure and ground state.", "A partly filled 5f shell has several states in r²SCAN, and a calculation can end in one that is up to 0.1 eV per atom above the lowest, with another gap and another ranking of the magnetic orders. In our tests, r²SCAN's volumes for metals with moments on plutonium ran from 6% too small to 10% too large.", "The ground state's moments on plutonium are the spins alone, without the orbital moments that spin–orbit coupling brings. The real moments on plutonium, and their order, may be quite different, and in many such metals they vanish.", "DFT can miss strong correlation in the 5f bands of plutonium, so the real states at the Fermi level may be quite different.", "r²SCAN can give a metal moments that are too large, or that the real one lacks, and can choose the wrong order."], "values": {"filled_shells": {"Gd 5d": {"electrons_per_atom": 1.8, "centre_eV": -4.67, "lower_mark_eV": -6.2, "upper_mark_eV": -1.4}, "Gd 4f": {"electrons_per_atom": 7.1, "centre_eV": -6.1, "lower_mark_eV": -6.2, "upper_mark_eV": -5.9}, "Pu 6d": {"electrons_per_atom": 2.1, "centre_eV": -4.95, "lower_mark_eV": -6.5, "upper_mark_eV": -1.9}, "Pu 5f": {"electrons_per_atom": 5.5, "centre_eV": -1.24, "lower_mark_eV": -2.4, "upper_mark_eV": -0.4}, "H 1s": {"electrons_per_atom": 1.0, "centre_eV": -5.01, "lower_mark_eV": -6.9, "upper_mark_eV": -3.5}}, "states_at_the_fermi_level_per_eV_per_atom": 0.3, "mean_states_per_eV_per_atom_in_ranges_from_the_fermi_level": {"−1.5 to 0 eV": 0.45, "−0.3 to 0 eV": 0.23, "0 to 0.3 eV": 0.37, "0 to 1.5 eV": 0.81}, "shares_at_the_fermi_level_percent": {"Pu 5f": 85, "Pu 6d": 7, "Gd 5d": 4, "H 1s": 2, "Gd 4f": 1, "the rest": 1}, "states_at_the_fermi_level_per_eV_per_atom_of_its_element": {"Gd 5d": 0.14, "Gd 4f": 0.027, "Pu 6d": 0.12, "Pu 5f": 1.42, "H 1s": 0.008}}, "structure": {"cell": {"a": 3.765, "b": 5.273, "c": 11.261}, "sites": [["Gd", "2a", 0, 0, 0], ["Pu", "4i", 0, 0, 0.3246], ["H", "4h", 0, 0.2339, 0.5], ["H", "4j", 0.5, 0, 0.1729], ["H", "8l", 0, 0.2617, 0.1547]], "relaxed_in": "r²SCAN", "starting_structure": "a guess, made by putting other elements into another crystal's structure, and relaxing or resizing it with learned potentials"}, "ground_state": {"method": "r²SCAN", "program": "our DFT code", "energy_above_hull_meV_per_atom": 7, "magnetic_order": "antiferromagnetic"}, "notes_on_the_results": {"notes": ["Within 1.5 eV of the Fermi level the density of states, per eV and atom and averaged over about 0.1 eV, is highest (2.13) at +1.00 eV. It stays above half of that from +0.88 to +1.18 eV. Within 1.5 eV of the Fermi level it is lowest (0.099) at −1.15 eV.", "The remaining notes are on the crystal's structure and ground state.", "Spin–orbit coupling takes the ground state's density of states at the Fermi level from 0.30 to 0.41 per eV per atom."]}, "run_times": {"this_property": ["Our DFT code, r²SCAN single point with density of states (22 atoms, 280 k-points, 1,404-point k-mesh for the density of states, spin-polarised): 2.4 min on 16 vCPUs (Intel Xeon)."]}}